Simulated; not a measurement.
{"subject": "A step of wet etching: the Si–N bond of Si(OH)₂–NH in the ring Si(OH)₂NH(SiH₂NH), attacked in water by HF, with 3 further water molecules", "context": "The cluster is a free molecule that stands for one site of silicon nitride, with no lattice to hold it. The etchant is met in dilute HF. Clusters and etchants are crossed systematically, so this needn't be a workable etch, and one step's rate isn't a film's etch rate.", "cluster_smiles": "O[Si:1]1(O)N[SiH2][NH:2]1", "etchant_smiles": "[FH:3]", "numbered_atoms": "1 is the centre, 2 leaves it, and 3 or an atom like it attacks. Protons on N, O, S and halogens are free to move, so the names are of the starting forms.", "total_charge": 0, "method": {"search": "A learned potential (OrbMol-v2), with a correction for the solvent that we fitted to DFT, searched at random for the complexes, intermediates and saddles, with protons passing directly or by way of the other molecules. It kept only paths on which the named etchant breaks the named bond, though a water may bind the centre too, and which leave the cluster's other bonds whole. So an attack by another of the molecules, on another bond or on a capping group may be faster. Most of that search ran on a quicker network that we taught to copy the potential, which then refined the lowest. All structures are closed shells, so no path by way of radicals, or of the solid's own electrons and holes, was searched.", "structures_and_vibrations": "B3LYP-D4 in PySCF, in a C-PCM continuum of water with SMD's radii (but at least 2 Å for metals), then converged the lowest candidates, followed each saddle downhill to both its ends by relaxations in short steps, and gave the vibrations, by differences of its forces. Its basis is def2-SVP on H to F, and def2-TZVP on heavier atoms without the main groups' f functions, with diffuse functions on N, chalcogens and halogens. Every structure, vibration and energy here is from DFT or beyond. ", "energies": "Final energies are single points by PySCF, in the def2-TZVPD basis with density fitting, in SMD's continuum of water at 25 °C, with SMD18's radii for Br and I and at least 2 Å for each metal. Elements past Kr have def2's scalar-relativistic core potentials, and there is no other relativity, no spin–orbit coupling and no counterpoise correction. The second continuum is C-PCM, with 1.2 times the van der Waals radii (1.32 Å for H, and at least 2.4 Å for metals) and no surface tensions. The values in a vacuum are on the same structures. There most ions with two or more negative charges don't bind their last electrons, which only the basis holds in. CCSD(T) is a composite estimate of its basis limit in a vacuum, with ωB97M-V's solvation energy added: Hartree–Fock in quadruple zeta, MP2's correlation extrapolated from triple and quadruple zeta (both by PySCF), and Psi4's DLPNO-CCSD(T) less its local MP2 in triple zeta, with its normal cut-offs, but for a tight one on pairs and looser ones on triples. The bases are jun-cc-pV(n+d)Z for H, B to F and Al to Cl, cc-pwCVnZ for the d block, and aug-cc-pwCVnZ less its highest diffuse shell for the heavier p block, with core potentials from Cu on. The d block's outer cores and the heavier p block's d shells are correlated, and other cores are frozen. On 14 small reactions of ours, the local approximation was 0.014 eV (0.6% of their mean size) from canonical CCSD(T) on average, and at most 0.04 eV (3%), and bound every complex a little too weakly.", "charges_and_bond_orders": "Charges, Wiberg's bond orders (both in intrinsic atomic orbitals) and frontier levels are ωB97M-V's in SMD. Atoms are numbered by their lines in that point's own structure, and angles are in degrees.", "free_energies": "A free energy adds to each method's energy the zero-point and thermal terms of a rigid rotor and harmonic oscillator, with Grimme's free-rotor entropy for soft modes, at 1 mol/L. Each state is the lowest arrangement that was found for it, with no symmetry number or entropy of conformers, so values are for one bond. Changes of conformer and of hydrogen bonds, the moves of protons away from an intermediate's centre or within the reactants' and products' complexes, and a metal's uptake of water are all taken to be fast.", "barriers_and_rates": "The barrier is the largest rise in free energy along the path, from the separate reactants, their complex, or any intermediate that is reached before that rise's top. B3LYP-D4, with estimated thermal terms, judges which minima off the path are so reached. But where such a minimum seemed deep enough to raise the barrier, and its way in lay within about 30 kJ/mol of that top, ωB97M-V at 25 °C settles it for all methods. Every method's barrier is along the path that is lowest by ωB97M-V, which needn't be its own lowest. Rates are Eyring's, with no tunnelling or recrossing. The continuum is that of pure water at 25 °C at every temperature, which is a rough stand-in for a hot or concentrated bath, and its own entropy is counted in the energy. Bringing molecules together costs a gas's entropy here, so a barrier from the separate reactants probably grows too fast with temperature, by roughly 15 kJ/mol in 100 K, and these rates give no reliable activation energy."}, "known_errors": "These calculations missed their check against measurements, in every method. On 31 measured rates of molecules in water, ωB97M-V's barriers are 13 kJ/mol (17%) off on average, which is over a hundredfold in rate. It orders 49 of 53 clearly different pairs of molecules' rates rightly, but its differences are about as far off as the measured ones are large. Against 19 etch rates of Si, Ge and their compounds, each taken as one site's barrier, it's 27 kJ/mol (30%) off, and orders only 16 of 21 clear pairs rightly, so it doesn't predict selectivities. Its 22 activation energies are 30 kJ/mol (51%) too low on average. No molecule tested an oxidation, fluoride's attack on Si, or any bond of Si or Ge but Si–O, and nothing tested HfO₂, ZrO₂, a low-k film or any III–V compound but AlN. For Si–N bonds, ωB97M-V's barriers are 38 kJ/mol (40%) too low on average against six etch rates of silicon nitride, and they wrongly make it faster than silica in dilute HF. In our own tests, three new searches in place of the one, with an earlier and less thorough way of following them up, moved 102 barriers by 4 kJ/mol (6%) on average, 13 of them by over 10, and by at most 26. Converging and vibrating the structures again in a triple-zeta basis on every atom moved 21 smaller cases' barriers by 1.2 kJ/mol (1.4%) on average, and by at most 4. The forces leave out the grid's response. Adding it, on a finer grid, moved 34 structures' free energies by 0.3 kJ/mol on average (0.4% of a typical barrier), and by at most 3.", "separate_reactants": {"about": "The zero of every level is the cluster alone at 1 mol/L, and the etchant together with its waters at 1 mol/L, each in the continuum.", "cluster": {"centre": "Si2", "centre's_charge": 1.85, "centre's_neighbours": [{"atoms": "Si2–N6", "group": "NH(Si), which leaves", "length_ang": 1.721, "bond_order": 0.76, "charge": -1.22, "hydrogen_bonds_accepted": 0}, {"atoms": "Si2–O1", "group": "OH", "length_ang": 1.648, "bond_order": 0.75, "charge": -0.91, "hydrogen_bonds_accepted": 0, "angle_from_the_leaving_atom": 118}, {"atoms": "Si2–O3", "group": "OH", "length_ang": 1.643, "bond_order": 0.74, "charge": -0.91, "hydrogen_bonds_accepted": 0, "angle_from_the_leaving_atom": 116}, {"atoms": "Si2–N4", "group": "NH(Si)", "length_ang": 1.721, "bond_order": 0.76, "charge": -1.22, "hydrogen_bonds_accepted": 0, "angle_from_the_leaving_atom": 87}], "highest_filled_eV": -9.47, "lowest_empty_eV": 0.743}, "etchant_with_its_waters": {"molecules": "HF + 3 H₂O", "highest_filled_eV": -11.694}}, "mechanism": "direct: no adduct of the new group was found to lie on the path", "lowest_path_found": [{"point": "the reactants' complex", "molecules": "Si₂H₇N₂O₂⁺ + F⁻ + 3 H₂O", "free_energy_at_25_C_kJ_per_mol": {"ωB97M-V": 9.6, "PBE0-D3(BJ)": 2.3, "r²SCAN-D4": -0.4, "LC-ωPBE-D3(BJ)": 6.7, "CCSD(T)": 15.9, "ωB97M-V in C-PCM": 10.0}, "energy_without_thermal_terms_by_ωB97M-V_kJ_per_mol": -54.3, "centre": "Si2", "centre's_charge": 1.87, "centre's_neighbours": [{"atoms": "Si2–N6", "group": "NH₂(Si), which leaves", "length_ang": 1.856, "bond_order": 0.52, "charge": -0.99, "hydrogen_bonds_accepted": 0}, {"atoms": "Si2–O1", "group": "OH", "length_ang": 1.605, "bond_order": 0.85, "charge": -0.94, "hydrogen_bonds_accepted": 0, "angle_from_the_leaving_atom": 111}, {"atoms": "Si2–O3", "group": "OH", "length_ang": 1.613, "bond_order": 0.83, "charge": -0.93, "hydrogen_bonds_accepted": 0, "angle_from_the_leaving_atom": 110}, {"atoms": "Si2–N4", "group": "NH(Si)", "length_ang": 1.708, "bond_order": 0.8, "charge": -1.19, "hydrogen_bonds_accepted": 0, "angle_from_the_leaving_atom": 86}]}, {"point": "saddle 1", "what": "Between the two ends of its descents, Si2–F7 forms and Si2–N6 breaks.", "unstable_mode_per_cm": "147i", "that_mode_mostly_changes": ["Si2–F7"], "free_energy_at_25_C_kJ_per_mol": {"ωB97M-V": 20.8, "PBE0-D3(BJ)": 27.6, "r²SCAN-D4": 18.3, "LC-ωPBE-D3(BJ)": 24.9, "CCSD(T)": 28.6, "ωB97M-V in C-PCM": 26.3}, "energy_without_thermal_terms_by_ωB97M-V_kJ_per_mol": -45.0, "centre": "Si2", "centre's_charge": 1.85, "centre's_neighbours": [{"atoms": "Si2–N6", "group": "NH₂(Si), which leaves", "length_ang": 1.863, "bond_order": 0.53, "charge": -0.96, "hydrogen_bonds_accepted": 0}, {"atoms": "Si2–O1", "group": "OH", "length_ang": 1.623, "bond_order": 0.81, "charge": -0.91, "hydrogen_bonds_accepted": 0, "angle_from_the_leaving_atom": 117}, {"atoms": "Si2–O3", "group": "OH", "length_ang": 1.635, "bond_order": 0.78, "charge": -0.9, "hydrogen_bonds_accepted": 0, "angle_from_the_leaving_atom": 116}, {"atoms": "Si2–N4", "group": "NH(Si)", "length_ang": 1.737, "bond_order": 0.73, "charge": -1.2, "hydrogen_bonds_accepted": 0, "angle_from_the_leaving_atom": 84}, {"atoms": "Si2–F7", "group": "F", "length_ang": 2.32, "bond_order": 0.17, "charge": -0.66, "hydrogen_bonds_accepted": 3, "angle_from_the_leaving_atom": 78}]}, {"point": "the products' complex", "molecules": "Si₂H₇N₂O₂F + 3 H₂O", "free_energy_at_25_C_kJ_per_mol": {"ωB97M-V": -107.0, "PBE0-D3(BJ)": -105.5, "r²SCAN-D4": -114.3, "LC-ωPBE-D3(BJ)": -102.0, "CCSD(T)": -108.6, "ωB97M-V in C-PCM": -109.3}, "energy_without_thermal_terms_by_ωB97M-V_kJ_per_mol": -170.4, "centre": "Si2", "centre's_charge": 1.95, "centre's_neighbours": [{"atoms": "Si2–N6", "group": "NH₂(Si), which leaves", "length_ang": 3.91, "bond_order": 0, "charge": -1.01, "hydrogen_bonds_accepted": 1}, {"atoms": "Si2–O1", "group": "OH", "length_ang": 1.622, "bond_order": 0.79, "charge": -0.94, "hydrogen_bonds_accepted": 0}, {"atoms": "Si2–O3", "group": "OH", "length_ang": 1.628, "bond_order": 0.76, "charge": -0.92, "hydrogen_bonds_accepted": 1}, {"atoms": "Si2–N4", "group": "NH(Si)", "length_ang": 1.703, "bond_order": 0.78, "charge": -1.21, "hydrogen_bonds_accepted": 0}, {"atoms": "Si2–F7", "group": "F", "length_ang": 1.618, "bond_order": 0.61, "charge": -0.59, "hydrogen_bonds_accepted": 0}]}], "barrier": {"at_25_C_kJ_per_mol": {"ωB97M-V": 20.8, "PBE0-D3(BJ)": 27.6, "r²SCAN-D4": 18.7, "LC-ωPBE-D3(BJ)": 24.9, "CCSD(T)": 28.6, "ωB97M-V in C-PCM": 26.3}, "range_over_the_methods_kJ_per_mol": 9.9, "that_range_as_percent_of_ωB97M-V's_barrier": 48, "by_ωB97M-V_it_runs": "from the separate reactants to saddle 1", "its_parts_by_ωB97M-V_kJ_per_mol": {"energy_in_a_vacuum": -50.7, "the_continuum": 5.8, "zero_point_energy": 15.1, "thermal_enthalpy": -0.2, "minus_T_times_entropy": 50.8}, "the_same_rise_by_the_structures'_B3LYP-D4_kJ_per_mol": 26.1}, "rates": [{"celsius": 25, "barrier_by_ωB97M-V_kJ_per_mol": 20.8, "log10_of_the_rate_per_second_with_1_mol_per_L_of_etchant": {"ωB97M-V": 9.2, "PBE0-D3(BJ)": 8.0, "r²SCAN-D4": 9.5, "LC-ωPBE-D3(BJ)": 8.4, "CCSD(T)": 7.8, "ωB97M-V in C-PCM": 8.2}, "log10_of_the_dilute_rate_constant_from_the_separate_reactants_by_ωB97M-V_L_per_mol_s": 9.2}, {"celsius": 80, "barrier_by_ωB97M-V_kJ_per_mol": 30.7, "log10_of_the_rate_per_second_with_1_mol_per_L_of_etchant": {"ωB97M-V": 8.3, "PBE0-D3(BJ)": 7.3, "r²SCAN-D4": 8.7, "LC-ωPBE-D3(BJ)": 7.7, "CCSD(T)": 7.2, "ωB97M-V in C-PCM": 7.5}}], "another_path": {"mechanism": "associative: the centre takes a new group, and the bond breaks afterwards", "points": ["the reactants' complex", {"point": "saddle 2", "what": "Between the two ends of its descents, Si2–F7 forms.", "unstable_mode_per_cm": "61i", "that_mode_mostly_changes": ["Si2–F7"], "free_energy_at_25_C_kJ_per_mol": {"ωB97M-V": 25.6, "PBE0-D3(BJ)": 23.5, "r²SCAN-D4": 16.7, "LC-ωPBE-D3(BJ)": 25.6, "CCSD(T)": 33.1, "ωB97M-V in C-PCM": 28.9}, "energy_without_thermal_terms_by_ωB97M-V_kJ_per_mol": -39.2, "centre": "Si2", "centre's_charge": 1.86, "centre's_neighbours": [{"atoms": "Si2–N6", "group": "NH₂(Si), which leaves", "length_ang": 1.863, "bond_order": 0.53, "charge": -0.96, "hydrogen_bonds_accepted": 0}, {"atoms": "Si2–O1", "group": "OH", "length_ang": 1.612, "bond_order": 0.83, "charge": -0.92, "hydrogen_bonds_accepted": 0, "angle_from_the_leaving_atom": 106}, {"atoms": "Si2–O3", "group": "OH", "length_ang": 1.613, "bond_order": 0.82, "charge": -0.92, "hydrogen_bonds_accepted": 0, "angle_from_the_leaving_atom": 105}, {"atoms": "Si2–N4", "group": "NH(Si)", "length_ang": 1.714, "bond_order": 0.77, "charge": -1.2, "hydrogen_bonds_accepted": 0, "angle_from_the_leaving_atom": 86}, {"atoms": "Si2–F7", "group": "F", "length_ang": 2.98, "bond_order": 0.06, "charge": -0.67, "hydrogen_bonds_accepted": 3, "angle_from_the_leaving_atom": 165}]}, {"point": "intermediate 1", "what": "an adduct", "molecules": "Si₂H₇N₂O₂F + 3 H₂O", "free_energy_at_25_C_kJ_per_mol": {"ωB97M-V": -69.9, "PBE0-D3(BJ)": -64.2, "r²SCAN-D4": -70.9, "LC-ωPBE-D3(BJ)": -64.7, "CCSD(T)": -69.2, "ωB97M-V in C-PCM": -71.2}, "energy_without_thermal_terms_by_ωB97M-V_kJ_per_mol": -135.0, "centre": "Si2", "centre's_charge": 1.88, "centre's_neighbours": [{"atoms": "Si2–N6", "group": "NH₂(Si), which leaves", "length_ang": 2.205, "bond_order": 0.29, "charge": -0.98, "hydrogen_bonds_accepted": 0}, {"atoms": "Si2–O1", "group": "OH", "length_ang": 1.664, "bond_order": 0.71, "charge": -0.92, "hydrogen_bonds_accepted": 0, "angle_from_the_leaving_atom": 85}, {"atoms": "Si2–O3", "group": "OH", "length_ang": 1.658, "bond_order": 0.71, "charge": -0.9, "hydrogen_bonds_accepted": 1, "angle_from_the_leaving_atom": 90}, {"atoms": "Si2–N4", "group": "NH(Si)", "length_ang": 1.732, "bond_order": 0.75, "charge": -1.2, "hydrogen_bonds_accepted": 0, "angle_from_the_leaving_atom": 76}, {"atoms": "Si2–F7", "group": "F", "length_ang": 1.671, "bond_order": 0.54, "charge": -0.63, "hydrogen_bonds_accepted": 0, "angle_from_the_leaving_atom": 173}]}, {"point": "saddle 3", "what": "Between the two ends of its descents, Si2–N6 breaks.", "unstable_mode_per_cm": "100i", "that_mode_mostly_changes": ["Si2–N6"], "free_energy_at_25_C_kJ_per_mol": {"ωB97M-V": -71.4, "PBE0-D3(BJ)": -65.2, "r²SCAN-D4": -72.1, "LC-ωPBE-D3(BJ)": -65.4, "CCSD(T)": -70.0, "ωB97M-V in C-PCM": -72.9}, "energy_without_thermal_terms_by_ωB97M-V_kJ_per_mol": -134.8, "note": "By ωB97M-V, with the thermal terms, it lies under a neighbouring minimum, and so is no barrier from that side.", "centre": "Si2", "centre's_charge": 1.89, "centre's_neighbours": [{"atoms": "Si2–N6", "group": "NH₂(Si), which leaves", "length_ang": 2.328, "bond_order": 0.23, "charge": -1.0, "hydrogen_bonds_accepted": 0}, {"atoms": "Si2–O1", "group": "OH", "length_ang": 1.658, "bond_order": 0.72, "charge": -0.92, "hydrogen_bonds_accepted": 0, "angle_from_the_leaving_atom": 84}, {"atoms": "Si2–O3", "group": "OH", "length_ang": 1.651, "bond_order": 0.72, "charge": -0.9, "hydrogen_bonds_accepted": 1, "angle_from_the_leaving_atom": 89}, {"atoms": "Si2–N4", "group": "NH(Si)", "length_ang": 1.724, "bond_order": 0.76, "charge": -1.21, "hydrogen_bonds_accepted": 0, "angle_from_the_leaving_atom": 74}, {"atoms": "Si2–F7", "group": "F", "length_ang": 1.659, "bond_order": 0.55, "charge": -0.62, "hydrogen_bonds_accepted": 0, "angle_from_the_leaving_atom": 173}]}, "the products' complex"], "barrier_at_25_C_kJ_per_mol": {"ωB97M-V": 25.6, "PBE0-D3(BJ)": 23.5, "r²SCAN-D4": 17.1, "LC-ωPBE-D3(BJ)": 25.6, "CCSD(T)": 33.1, "ωB97M-V in C-PCM": 28.9}}, "other_minima": [{"point": "intermediate 2", "what": "an adduct", "molecules": "Si₂H₈N₂O₃ + HF + 2 H₂O", "free_energy_at_25_C_kJ_per_mol": {"ωB97M-V": -31.7, "PBE0-D3(BJ)": -30.2, "r²SCAN-D4": -36.6, "LC-ωPBE-D3(BJ)": -31.6, "CCSD(T)": -28.3, "ωB97M-V in C-PCM": -31.3}, "energy_without_thermal_terms_by_ωB97M-V_kJ_per_mol": -91.6, "centre": "Si2", "centre's_charge": 1.83, "centre's_neighbours": [{"atoms": "Si2–N6", "group": "NH₂(Si), which leaves", "length_ang": 2.158, "bond_order": 0.31, "charge": -0.97, "hydrogen_bonds_accepted": 0}, {"atoms": "Si2–O1", "group": "OH", "length_ang": 1.671, "bond_order": 0.7, "charge": -0.92, "hydrogen_bonds_accepted": 0, "angle_from_the_leaving_atom": 85}, {"atoms": "Si2–O3", "group": "OH", "length_ang": 1.666, "bond_order": 0.71, "charge": -0.92, "hydrogen_bonds_accepted": 0, "angle_from_the_leaving_atom": 86}, {"atoms": "Si2–N4", "group": "NH(Si)", "length_ang": 1.739, "bond_order": 0.74, "charge": -1.2, "hydrogen_bonds_accepted": 0, "angle_from_the_leaving_atom": 77}, {"atoms": "Si2–O8", "group": "OH", "length_ang": 1.735, "bond_order": 0.58, "charge": -0.84, "hydrogen_bonds_accepted": 1, "angle_from_the_leaving_atom": 175}]}], "ways_into_side_wells": [{"from": "the reactants' complex", "to": "intermediate 2", "point": "saddle 4", "what": "Between the two ends of its descents, Si2–O8 forms and H18 moves from O8 to F7.", "unstable_mode_per_cm": "49i", "that_mode_mostly_changes": ["Si2–O8"], "free_energy_at_25_C_kJ_per_mol": {"ωB97M-V": 30.6, "PBE0-D3(BJ)": 30.0, "r²SCAN-D4": 25.2, "LC-ωPBE-D3(BJ)": 29.4, "CCSD(T)": 37.9, "ωB97M-V in C-PCM": 31.1}, "energy_without_thermal_terms_by_ωB97M-V_kJ_per_mol": -26.4, "centre": "Si2", "centre's_charge": 1.84, "centre's_neighbours": [{"atoms": "Si2–N6", "group": "NH₂(Si), which leaves", "length_ang": 1.865, "bond_order": 0.53, "charge": -0.97, "hydrogen_bonds_accepted": 0}, {"atoms": "Si2–O1", "group": "OH", "length_ang": 1.605, "bond_order": 0.86, "charge": -0.95, "hydrogen_bonds_accepted": 0, "angle_from_the_leaving_atom": 106}, {"atoms": "Si2–O3", "group": "OH", "length_ang": 1.621, "bond_order": 0.8, "charge": -0.92, "hydrogen_bonds_accepted": 0, "angle_from_the_leaving_atom": 103}, {"atoms": "Si2–N4", "group": "NH(Si)", "length_ang": 1.722, "bond_order": 0.75, "charge": -1.2, "hydrogen_bonds_accepted": 0, "angle_from_the_leaving_atom": 85}, {"atoms": "Si2–O8", "group": "OH₂", "length_ang": 2.78, "bond_order": 0.09, "charge": -0.77, "hydrogen_bonds_accepted": 1, "angle_from_the_leaving_atom": 166}]}], "net_reaction": {"about": "That bond's reaction with the neutral reagent, between separate molecules in the continuum with no explicit water, each at 1 mol/L but for water, which is pure. Against eight measured equilibria, ωB97M-V's net reactions are 28 kJ/mol (109%) too favourable for the four in which HF replaces a borate's OH, and 6 (47%) off on average for the rest. Against the NBS tables (Wagman et al., J. Phys. Chem. Ref. Data 11, Suppl. 2, 1982), ωB97M-V in SMD hydrates a lone HF 14 kJ/mol (43%) too weakly, and a water 4 kJ/mol (16%) too strongly, which by itself makes the side with HF too high.", "smiles": "F + O[Si]1(O)N[SiH2]N1 >> N[SiH2]N[Si](O)(O)F", "free_energy_at_25_C_kJ_per_mol": {"ωB97M-V": -127.4, "PBE0-D3(BJ)": -125.9, "r²SCAN-D4": -137.2, "LC-ωPBE-D3(BJ)": -123.4, "CCSD(T)": -127.2, "ωB97M-V in C-PCM": -127.4}, "energy_without_thermal_terms_by_ωB97M-V_kJ_per_mol": -175.3}, "other_saddles_or_held_points": {"about": "These are the structures' own B3LYP-D4 energies, with no thermal terms, above the reactants' complex. None is on the paths above.", "list": [{"between": ["the reactants' complex", "a side reaction's product"], "is_a_saddle": true, "energy_kJ_per_mol": 22.6, "changing_bonds_ang": ["Si–O 3.13"]}, {"between": ["the reactants' complex", "an adduct"], "is_a_saddle": true, "energy_kJ_per_mol": 35.9, "changing_bonds_ang": ["Si–F 2.76"]}]}, "starts_in_the_search": 9271, "series": ["Si(OH)₂ in a ring of NH and SiH₂, in which what changes is the ring's size", "Si(OH)₂–NH in the ring Si(OH)₂NH(SiH₂NH) with each etchant"], "structures_ang": {"the separate cluster": ["O -1.851 0.786 0.916", "Si -0.791 0.065 -0.119", "O -1.763 -0.429 -1.348", "N 0.613 0.949 -0.576", "Si 1.703 -0.252 0.051", "N 0.274 -1.128 0.515", "H -1.491 1.160 1.735", "H -2.710 -0.231 -1.303", "H 0.756 1.840 -1.038", "H 2.563 -0.924 -0.955", "H 2.570 0.195 1.168", "H 0.127 -2.030 0.954"], "the reactants' complex": ["O -1.041 -0.382 -1.170", "Si -0.225 -1.338 -0.173", "O 1.241 -1.763 -0.695", "N -1.139 -2.568 0.583", "Si -1.126 -1.944 2.186", "N -0.105 -0.575 1.515", "F 0.191 1.290 -2.530", "O 2.313 -0.193 -2.527", "O -1.063 2.036 1.515", "O 0.289 3.062 -0.621", "H -0.558 0.306 -1.759", "H 1.705 -1.198 -1.388", "H -1.593 -3.390 0.193", "H -0.368 -2.700 3.200", "H -2.398 -1.422 2.717", "H 0.846 -0.512 1.901", "H -0.515 0.398 1.573", "H 3.069 0.310 -2.189", "H 1.562 0.464 -2.592", "H -0.594 2.429 0.731", "H -2.006 2.086 1.295", "H 1.221 3.202 -0.396", "H 0.295 2.402 -1.368"], "saddle 1": ["O 0.470 0.387 1.937", "Si 0.950 -0.399 0.601", "O 0.832 -2.029 0.549", "N 2.633 -0.030 0.376", "Si 2.546 0.802 -1.112", "N 0.745 0.490 -1.023", "F -1.326 -0.645 0.221", "O -1.805 1.899 -0.474", "O -1.151 -1.378 -2.323", "O -2.112 -0.177 2.662", "H -0.433 0.221 2.304", "H -0.079 -2.363 0.582", "H 3.426 -0.242 0.975", "H 2.815 2.253 -1.114", "H 3.116 0.152 -2.309", "H 0.112 1.307 -0.958", "H 0.324 -0.110 -1.757", "H -1.784 0.969 -0.150", "H -1.825 2.441 0.329", "H -1.797 -0.901 -2.865", "H -1.398 -1.173 -1.390", "H -2.196 -0.974 3.207", "H -2.062 -0.499 1.730"], "the products' complex": ["O 1.716 1.288 -1.746", "Si 1.382 -0.034 -0.868", "O -0.043 -0.671 -1.331", "N 1.407 0.197 0.820", "Si 0.166 0.066 2.017", "N -0.209 -1.607 2.339", "F 2.576 -1.051 -1.266", "O -0.839 -2.840 -0.080", "O -0.178 3.174 -1.558", "O -2.090 1.204 -1.622", "H 1.078 2.052 -1.670", "H -1.446 0.462 -1.566", "H 2.294 0.553 1.187", "H 0.677 0.799 3.202", "H -1.110 0.662 1.560", "H 0.551 -2.161 2.742", "H -1.046 -1.762 2.907", "H -0.244 -3.592 -0.221", "H -2.502 1.115 -2.495", "H -0.210 3.613 -0.693", "H -0.957 2.563 -1.568", "H -0.616 -2.493 0.833", "H -0.358 -1.537 -0.924"], "saddle 2": ["O 0.426 1.804 -0.317", "Si -0.343 0.763 0.643", "O -1.939 0.681 0.425", "N 0.488 -0.625 1.208", "Si 0.752 -0.141 2.828", "N -0.135 1.419 2.374", "F -0.292 -0.888 -1.837", "O 1.500 0.799 -2.494", "O 0.692 -2.979 -0.658", "O -2.673 0.013 -2.016", "H 0.923 1.490 -1.133", "H -2.310 0.506 -0.492", "H 0.701 -1.498 0.717", "H 2.131 0.182 3.237", "H 0.009 -0.845 3.889", "H -1.010 1.591 2.886", "H 0.419 2.283 2.451", "H 2.382 0.417 -2.373", "H 0.855 0.044 -2.354", "H 1.557 -3.163 -1.054", "H 0.320 -2.221 -1.186", "H -1.754 -0.379 -2.096", "H -2.701 0.748 -2.648"], "intermediate 1": ["O 2.436 1.874 -0.799", "Si 0.910 1.486 -0.259", "O -0.026 0.605 -1.306", "N 0.543 1.490 1.434", "Si 1.228 0.065 2.081", "N 1.850 -0.367 0.480", "F 0.185 2.944 -0.631", "O -2.338 -1.965 0.255", "O 0.014 -2.118 -1.112", "O -2.695 0.624 -0.602", "H 2.503 2.758 -1.191", "H -1.772 0.707 -0.944", "H 0.014 2.229 1.889", "H 2.316 0.256 3.068", "H 0.273 -0.949 2.583", "H 2.866 -0.362 0.358", "H 1.484 -1.224 0.052", "H -0.861 -2.188 -0.650", "H -2.586 -1.056 -0.046", "H -0.077 -2.624 -1.933", "H 0.065 -0.379 -1.318", "H -3.067 -2.537 -0.031", "H -3.264 0.731 -1.379"], "saddle 3": ["O 2.521 1.711 -0.861", "Si 0.948 1.497 -0.381", "O 0.024 0.555 -1.372", "N 0.537 1.611 1.290", "Si 1.078 0.190 2.080", "N 1.784 -0.442 0.599", "F 0.332 2.950 -0.893", "O -2.433 -2.067 0.079", "O 0.011 -2.152 -1.124", "O -2.689 0.543 -0.743", "H 2.687 2.543 -1.330", "H -1.743 0.649 -0.997", "H 0.037 2.409 1.675", "H 2.089 0.406 3.142", "H 0.008 -0.698 2.591", "H 2.802 -0.486 0.541", "H 1.397 -1.306 0.208", "H -0.893 -2.244 -0.729", "H -2.634 -1.134 -0.184", "H -0.007 -2.660 -1.949", "H 0.105 -0.431 -1.331", "H -3.144 -2.600 -0.308", "H -2.818 1.159 -0.005"], "intermediate 2": ["O 0.013 -0.824 -1.441", "Si 0.834 -0.572 -0.007", "O 1.267 -1.957 0.812", "N 1.715 0.912 0.204", "Si 3.137 0.740 -0.726", "N 2.618 -0.899 -1.178", "F -2.402 -1.605 1.375", "O -0.521 -0.186 1.006", "O -4.118 0.410 0.565", "O -1.915 2.067 0.546", "H -0.946 -0.707 -1.372", "H 0.736 -2.142 1.601", "H 1.405 1.682 0.790", "H 4.415 0.729 0.022", "H 3.263 1.613 -1.915", "H 3.187 -1.675 -0.829", "H 2.431 -1.076 -2.168", "H -1.551 -1.013 1.220", "H -0.945 0.700 0.843", "H -4.489 0.199 -0.306", "H -3.618 -0.392 0.829", "H -1.748 2.424 -0.340", "H -2.769 1.574 0.469"], "saddle 4": ["O -1.244 -0.895 -1.257", "Si -0.180 -0.066 -0.387", "O 0.578 -0.886 0.787", "N -0.358 1.638 -0.212", "Si 0.865 2.147 -1.300", "N 1.212 0.365 -1.552", "F -3.613 -0.738 -0.709", "O -2.326 -0.056 1.380", "O 3.737 -0.386 -0.492", "O -1.026 -2.082 2.585", "H -2.271 -0.842 -1.074", "H 0.059 -1.383 1.475", "H -1.008 2.166 0.362", "H 2.044 2.826 -0.732", "H 0.439 2.767 -2.569", "H 2.157 0.055 -1.221", "H 1.102 0.015 -2.512", "H -2.982 -0.271 0.653", "H -2.594 0.795 1.755", "H 4.303 -0.903 -1.088", "H 3.562 -0.983 0.253", "H -0.786 -1.912 3.509", "H -1.672 -1.373 2.346"]}, "run_times": ["search by a learned potential (OrbMol-v2) plus a model of solvation, 6 runs (11 to 23 atoms): 19 to 1,033 s each on 16 vCPUs (AMD EPYC, Intel Xeon).", "convergence of saddles, with the descents to their ends, by B3LYP-D4 in C-PCM water, in PySCF, 5 runs (23 atoms): 592 to 1,037 s each on 8 vCPUs (AMD EPYC).", "relaxation of the lowest candidates by B3LYP-D4 in C-PCM water, in PySCF, 4 runs (23 atoms): 243 to 325 s each on 8 vCPUs (AMD EPYC, Intel Xeon).", "vibrations by B3LYP-D4 in C-PCM water, in PySCF, 9 runs (14 to 23 atoms): 96 to 683 s each on 16 vCPUs (AMD EPYC, Intel Xeon).", "def2-TZVPD single points in PySCF, in four functionals in SMD water, and in ωB97M-V also in C-PCM and a vacuum, 15 runs (2 to 23 atoms): 11 to 918 s each on 4 vCPUs (AMD EPYC, Intel Xeon).", "relaxation of the lowest candidates by B3LYP-D4 in C-PCM water, in PySCF, 9 runs (2 to 14 atoms): 12 to 323 s each on 4 vCPUs (AMD EPYC, Intel Xeon).", "vibrations by B3LYP-D4 in C-PCM water, in PySCF, 5 runs (2 to 12 atoms): 7 to 253 s each on 4 vCPUs (AMD EPYC, Intel Xeon).", "search by a learned potential (OrbMol-v2) plus a model of solvation (2 atoms): 11 s on 4 vCPUs (AMD EPYC)."]}